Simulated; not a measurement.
{"formula": "La5Co2Au", "space_group": "I4/mcm", "property": "relaxed structure and formation energy", "method": {"name": "r²SCAN", "program": "dft", "known_error": "On magnetic metals in our tests, it missed measured formation enthalpies by 0.08 eV per atom and volumes by 2% on average. Its competing phases and elements may have used any of our builds. Put on one zero, their energies agreed within 0.13 meV per atom in nine of ten, but about one magnetic run in fifty ended in another state."}, "notes": ["A learned potential took the relaxation's first steps, and DFT finished it. No distortion of lower symmetry was looked for, except any that an order of spins or orbitals brings, so the crystal may be unstable against one.", "The values with spin–orbit coupling rest on a further run, with no atom moved and the spins started along c. All the others leave it out.", "The hull is built from a list of measured and predicted phases of these elements, in the same method. Most of those were relaxed by a learned potential and then loosely by DFT, which in a few left the potential's cell as it was.", "In our tests the cohesive energies of 22 transition metals missed by 0.4 eV per atom on average, and a compound carries its elements' errors in proportion.", "The states at the Fermi level are averaged over about 0.1 eV.", "A label such as La1 counts that element's sites, in the structure's order.", "The formation energy is relative to double hcp La, ferromagnetic fcc Co (lower in r²SCAN than its usual form) and fcc Au.", "Our list of phases has no other structure of this formula, so none was compared.", "r²SCAN puts the magnetic metals Cr, Fe and Co too low in energy beside many of their compounds, so one that has been made can seem unstable, most of all where that element is among its competing phases. In our tests, the formation energies of CoSb, Co₂P, Zr₂Co, HfCo₂, FeGe, FeSi and Cr₃Si lay about 0.1 to 0.2 eV per atom above measured ones, but those of Pt's alloys with Cr or Fe (CrPt₃, FePt, FePt₃ and Fe₃Pt) lay about as far below.", "r²SCAN can give a metal moments that are too large, or that the real one lacks, and can choose the wrong order."], "caution": "Some of these results are doubtful; see the notes after them.", "structure": {"cell": {"a": 7.945, "c": 13.562}, "sites": [["La", "4c", 0, 0, 0], ["La", "16l", 0.16, 0.66, 0.1347], ["Co", "8h", 0.3682, 0.8682, 0], ["Au", "4a", 0, 0, 0.25]], "relaxed_in": "r²SCAN", "before_relaxation": {"source": "a calculated one from the Alexandria database", "space_group": "I4/mcm", "cell": {"a": 7.752, "c": 14.181}, "sites": [["La", "4c", 0, 0, 0], ["La", "16l", 0.1637, 0.6637, 0.1318], ["Co", "8h", 0.3671, 0.8671, 0], ["Au", "4a", 0, 0, 0.25]]}}, "values": {"formation_energy_eV_per_atom": -0.208, "energy_above_hull_meV_per_atom": 68, "cohesive_energy_eV_per_atom": 4.27, "band_gap_eV": 0.0, "states_at_fermi_level_per_eV_per_atom": 0.72, "unenhanced_sommerfeld_coefficient_mJ_per_K2_per_mol_of_atoms": 1.69, "density_g_per_cm3": 7.83, "volume_Å3_per_atom": 26.75, "magnetic_order": "antiferromagnetic", "kind_of_order_is_decided_in_this_method": true, "net_moment_μB_per_formula_unit": 0.0, "formation_energy_with_spin_orbit_eV_per_atom": -0.217, "band_gap_with_spin_orbit_eV": 0.0, "states_at_fermi_level_with_spin_orbit_per_eV_per_atom": 0.79, "dimensions_of_bonding": 3, "is_polar": false, "nearest_neighbours_Å": {"La–Co": 2.96, "La–Au": 3.37}, "neighbours": {"La1": "4 Co at 3.11 Å, 2 Au at 3.39 Å and 8 La at 3.50 Å", "La2": "3 Co (2 at 2.96 and 1 at 2.97 Å), 2 Au at 3.37 Å and 7 La at 3.50 to 4.03 Å", "Co": "8 La (4 at 2.96, 2 at 2.97 and 2 at 3.11 Å) and 1 Co at 2.96 Å", "Au": "10 La (8 at 3.37 and 2 at 3.39 Å)"}, "lowest_mixture_of_other_formulas": [{"formula": "LaCo", "space_group": "P6_3/mmc", "share_of_atoms": 0.417, "formation_energy_eV_per_atom": -0.07, "structure_is_from": "our own calculations"}, {"formula": "La2Au", "space_group": "Pnma", "share_of_atoms": 0.375, "formation_energy_eV_per_atom": -0.632, "structure_is_from": "the Materials Project"}, {"formula": "La4Co", "space_group": "I4_1/amd", "share_of_atoms": 0.208, "formation_energy_eV_per_atom": -0.05, "structure_is_from": "Alexandria"}], "energy_above_that_mixture_meV_per_atom": 68}, "notes_on_the_results": {"notes": ["In its magnetic order, a distortion strains the crystal by up to 0.6% and shifts atoms by up to 0.03 Å, which is averaged out in the structure that is given."]}, "run_times": {"relaxation_and_ground_state": ["The learned potential PET-OMat, first guess at the structure, which DFT may not use (16 atoms): 7 s on 4 vCPUs (Intel Xeon).", "r²SCAN single point, 3 runs (16 atoms): from 20 s (5×5×5 k-mesh, light settings) to 37 s (3×3×3 k-mesh, spin-polarised) on 4 vCPUs (AMD EPYC), summing to 88 s.", "r²SCAN single point, 23 runs (spin-polarised): from 15 s (16 atoms, 5×5×5 k-mesh, light settings) to 2.3 min (32 atoms, 64 k-points, light settings) on 16 vCPUs (AMD EPYC), summing to 20 min.", "r²SCAN relaxation, 7 runs (spin-polarised): from 57 s (16 atoms, 5×5×5 k-mesh, 5 steps) to 2.8 min (32 atoms, 60 k-points, 6 steps) on 16 vCPUs (AMD EPYC), summing to 11 min.", "r²SCAN single point with band energies (32 atoms, 128 k-points, bands at 76 k-points, spin-polarised): 3.7 min on 16 vCPUs (AMD EPYC).", "r²SCAN single point with density of states (32 atoms, 32 k-points, 256-point k-mesh for the density of states, spin-polarised): 99 s on 16 vCPUs (AMD EPYC).", "r²SCAN+SOC single point with density of states (32 atoms, 32 k-points, 256-point k-mesh for the density of states): 11 min on 16 vCPUs (AMD EPYC).", "Together these used 13 vCPU-hours."]}}